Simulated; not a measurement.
{"material": "amorphous Al₆₂Hf₂₄Sc₁₄ oxide", "nominal_atomic_percent": {"Al": 23.66, "Hf": 9.16, "O": 61.83, "Sc": 5.34}, "how_its_cells_were_made": "The learned potential PET-MAD-S 1.6 cooled 6 melts of about 99 atoms (starting temperature 3700 to 4200 K) at 82 to 93 K/ps, with its pressure corrected to DFT's, to 45% of their starting temperature, and then to 300 K in a few ps. VASP, in r²SCAN+rVV10 without spin, then relaxed each glass's atoms and volume at 0 K. Springs kept the hot anions from pairing. So fast a quench leaves more disorder than a real glass has, and the composition may really crystallise or unmix.", "cell": "Number 4 of 6. One cell's values scatter about the glass's.", "atoms_in_the_cell": {"Al": 23, "Hf": 9, "O": 60, "Sc": 5}, "structure": {"method": "A learned potential's quench, last relaxed in r²SCAN+rVV10 by our DFT code.", "cubic_cell_side_angstrom": 10.211, "positions_angstrom": {"Al": [[8.46, 4.66, 1.08], [3.95, 1.33, 5.03], [8.46, 9.75, 2.7], [6.07, 8.58, 1.07], [5.78, 4.03, 4.3], [9.19, 7.64, 0.53], [2.27, 8.43, 5.98], [4.23, 9.04, 3.03], [9.32, 8.41, 5.45], [0.2, 2.39, 0.24], [5.67, 6.21, 6.75], [4.55, 3.03, 10.06], [8.52, 5.25, 5.96], [8.35, 5.8, 8.65], [1.62, 7.74, 9.12], [1.05, 8.58, 2.99], [5.14, 8.86, 5.47], [1.6, 4.55, 9.83], [1.28, 5.54, 7.07], [5.12, 3.28, 6.86], [10.17, 3.21, 7.08], [5.62, 5.65, 1.69], [7.63, 1.86, 6.4]], "Hf": [[2.31, 2.7, 2.87], [4.37, 9.16, 8.32], [8.65, 2.99, 3.68], [5.7, 1.61, 2.37], [7.52, 9.37, 8.34], [0.85, 5.66, 2.18], [7.45, 2.45, 9.29], [3.29, 6.02, 4.39], [7.28, 6.92, 3.79]], "O": [[3.68, 8.08, 4.52], [6.71, 3.34, 2.88], [9.08, 9.17, 7.01], [5.78, 8.06, 2.87], [1.21, 1.01, 9.99], [10.18, 10.01, 2.91], [0.83, 8.89, 4.97], [1.61, 8.69, 7.63], [10.07, 7.49, 2.15], [7.25, 5.66, 7.22], [5.92, 7.22, 5.32], [7.56, 1.01, 2.71], [8.14, 7.47, 9.21], [4.42, 2.67, 3.83], [5.23, 7.04, 0.69], [8.48, 2.91, 7.55], [3.66, 0.74, 8.96], [9.37, 4.59, 2.67], [9.72, 5.48, 7.42], [8.13, 8.8, 4.18], [6.33, 2.79, 5.64], [6.05, 9.01, 6.99], [0.33, 2.3, 3.32], [3.66, 9.55, 6.38], [8.71, 0.58, 9.28], [8.69, 1.35, 5.11], [0.5, 3.36, 8.96], [7.28, 5.02, 4.63], [3.08, 3.68, 9.23], [3.85, 2.14, 6.56], [2.57, 9.3, 2.35], [5.97, 2.05, 0.45], [1.24, 3.54, 1.18], [2.19, 4.54, 3.55], [9.43, 3.81, 5.43], [2.27, 5.82, 0.77], [5.94, 9.22, 9.59], [6.82, 1.06, 7.72], [8.79, 2.8, 0.76], [9.01, 6.74, 5.13], [1.61, 3.88, 6.75], [2.38, 1.21, 4.31], [0.28, 8.51, 9.87], [5.01, 0.08, 4.27], [7.63, 4.55, 9.68], [4.82, 4.56, 0.65], [4.77, 4.82, 5.93], [4.97, 5.43, 3.34], [3.55, 2.03, 1.36], [5.57, 3.29, 8.52], [4.6, 6.93, 7.94], [1.82, 6.03, 8.66], [7.89, 8.74, 1.33], [2.18, 6.61, 6.02], [9.72, 5.78, 0.33], [1.87, 6.96, 3.34], [0.68, 1.42, 7.0], [7.34, 5.91, 1.92], [3.15, 8.34, 9.78], [4.92, 9.96, 1.6]], "Sc": [[2.94, 0.15, 0.59], [2.38, 2.21, 7.99], [0.43, 0.85, 4.74], [0.21, 10.12, 8.43], [3.94, 6.12, 9.74]]}}, "density": {"method": "The volume that VASP's r²SCAN+rVV10 gave after the learned potential's quench.", "known_error": "It was 4% from the measured density (root mean square) in 45 oxide glasses and dense films.", "g_per_cm3": 5.32}, "thermal_conductivity": {"method": "Calculated by the harmonic theory of Allen and Feldman, in r²SCAN+rVV10 without spin, by our plane-wave PAW DFT code. That relaxed the cell's atoms again at its volume, to 0.003 eV/Å, and found its force constants by perturbation theory, at 500 eV and Γ. They were interpolated to 4×4×4 wavevectors, with the long-ranged forces of the Born charges. A mode's diffusivity sums its couplings to the others by the heat flux, and we gave that sum's delta function a Gaussian's standard deviation of 1.4 meV, which is four spacings of the lower half of the modes. The modes have Bose–Einstein statistics, and the structure is frozen at every temperature. Anharmonicity, the long free paths of sound waves, any electrons' heat and a film's interfaces are left out.", "known_error": "It usually reads low, and it failed its check on films. For about 55 bulk oxide glasses at room temperature, it gave a median 0.8 of the measured value, and 0.65 to 1.1 for eight in ten. About a quarter of those were measured as diffusivities, which we multiplied by our own heat capacities. For 19 oxide and nitride films the median was 0.8 too, but that range was 0.5 to 1.6, and it predicted the changes between one laboratory's films no better than assuming none. In–Zn and In–Ga–Zn oxides read 0.45 to 0.75, and no oxide of Hf or Zr could be checked. Other temperatures are nearly unchecked, and the cold values can be much lower still, as Si₃N₄'s was at 100 K.", "at_300_k_w_per_m_k": 1.08, "along_x_y_and_z_at_300_k_w_per_m_k": [1.1, 1.07, 1.07], "by_temperature_w_per_m_k": {"100 K": 0.413, "150 K": 0.65, "200 K": 0.838, "250 K": 0.978, "300 K": 1.08, "400 K": 1.21, "500 K": 1.29, "600 K": 1.34}}, "dielectric_response": {"method": "Perturbation theory in r²SCAN+rVV10 by our DFT code, on a shifted 2×2×2 mesh, with the ions' part from the harmonic modes at Γ. One soft mode can dominate that part in a cell.", "known_error": "These weren't themselves checked against measurements. In 356 oxide cells both constants were a median 2% above those of a method in VASP, whose static constant erred by about 25% against measured oxides. That one was 1.6 to 1.8 times too high for five of nine films with much La or Zr, and only 0.4 to 0.6 of the four highest measured constants, those of Nb₂O₅, SrTa₂O₆, LaLuO₃ and a bismuth borate.", "electronic_dielectric_constant": 3.54, "static_dielectric_constant": 13.7, "mean_born_charges_e": {"Al": 2.9, "Hf": 4.77, "O": -2.13, "Sc": 3.67}}, "run_times": ["r²SCAN+rVV10 relaxation, perturbation theory with a field and Allen–Feldman sums in our DFT code (97 atoms): 524 s on 16 vCPUs (AMD EPYC)."]}